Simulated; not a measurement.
{"formula": "Ca6AgIn", "space_group": "I4/mmm", "property": "electric field gradients and quadrupole couplings", "method": {"name": "r²SCAN", "program": "dft", "known_error": "In our tests on 74 crystals, 83 quadrupole couplings of various elements lay typically 10% from the measured ones, and within 25% four times in five, though small ones can be far off."}, "notes": ["The gradients are for atoms at rest. Vzz is the tensor's principal value of largest size. A coupling is the size of eQVzz/h, for the isotope's tabulated quadrupole moment Q (Stone, IAEA, INDC(NDS)-0833, 2021). A site's number counts its element's sites in the structure's order.", "Spin–orbit coupling is left out, which can move the gradients at and beside In. In our tests it moved some heavy elements' by next to nothing, and Bi's in Bi₂Se₃ by over half."], "caution": "Some of these results are doubtful; see the notes after them.", "values": {"sites": {"Ca1": {"Vzz_1e21_V_per_m2": 0.05, "asymmetry": 0.0, "isotope": "43Ca", "quadrupole_coupling_size_MHz": 0.054, "highest_NQR_line_MHz": 0.012}, "Ca2": {"Vzz_1e21_V_per_m2": -0.57, "asymmetry": 0.14, "isotope": "43Ca", "quadrupole_coupling_size_MHz": 0.562, "highest_NQR_line_MHz": 0.12}, "Ag": {"Vzz_1e21_V_per_m2": 0.6, "asymmetry": 0.0}, "In": {"Vzz_1e21_V_per_m2": 0.54, "asymmetry": 0.0, "Vzz_axis": "along c", "isotope": "115In", "quadrupole_coupling_size_MHz": 10.0, "highest_NQR_line_MHz": 1.67}}}, "structure": {"cell": {"a": 5.437, "c": 18.889}, "sites": [["Ca", "4e", 0, 0, 0.2517], ["Ca", "8g", 0, 0.5, 0.0949], ["Ag", "2a", 0, 0, 0], ["In", "2b", 0, 0, 0.5]], "relaxed_in": "r²SCAN", "starting_structure": "a calculated one from the Alexandria database"}, "ground_state": {"method": "r²SCAN", "program": "dft", "energy_above_hull_meV_per_atom": 68, "magnetic_order": "none"}, "notes_on_the_results": {"notes": ["At In, a coarser mesh of k-points changes the gradient by 19%.", "By Löwdin's projections, In's p orbital along the axis of Vzz holds 1.03 electrons, and the two across it 0.98 each on average. These counts move charge from anions to cations, so they compare only between sites with like neighbours, and to about 0.03 electron. In our tests an imbalance of under 0.2 electron followed the gradient poorly.", "At Ca1, Ca2 and Ag, a coarser mesh of k-points may change the gradient by up to a quarter, or by 0.04 × 10²¹ V/m² where it is small."]}, "run_times": {"this_property": ["r²SCAN single point with electric field gradients (8 atoms, 1,728 k-points): 18 s on 16 vCPUs (AMD EPYC).", "r²SCAN single point with electric field gradients (8 atoms, 800 k-points): 29 s on 4 vCPUs (AMD EPYC).", "r²SCAN single point (8 atoms, 392 k-points): 23 s on 4 vCPUs (AMD EPYC).", "Together these used 8.3 vCPU-minutes."]}}